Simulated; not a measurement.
{"formula": "K2SrCdBiSb", "space_group": "Pmc2_1", "property": "relaxed structure and formation energy", "method": {"name": "r²SCAN+rVV10", "program": "dft"}, "notes": ["A learned potential took the relaxation's first steps, and DFT finished it. No distortion of lower symmetry was looked for, except any that an order of spins or orbitals brings, so the crystal may be unstable against one.", "The values with spin–orbit coupling rest on a further run, with no atom moved. All the others leave it out.", "The hull is built from a list of measured and predicted phases of these elements, in the same method. Most of those were relaxed by a learned potential and then loosely by DFT, which in a few left the potential's cell as it was.", "Without spin–orbit coupling, which lowers free atoms of Tl, Pb, Bi and Po, the cohesive energy is too high.", "A label such as K1 counts that element's sites, in the structure's order.", "Our list of phases has no other structure of this formula, so none was compared.", "Its two gaps alone don't show whether spin–orbit coupling has inverted the bands.", "Without spin–orbit coupling, the gap in r²SCAN+rVV10 of a compound of Pb, Bi or Po can be far wider than the real one, as it is in PbTe and Bi₂Te₃.", "With spin–orbit coupling a gap in r²SCAN+rVV10 is usually too narrow, unless the bands are inverted, so it needn't be nearer the real one than the gap without."], "caution": "Some of these results are doubtful; see the notes after them.", "structure": {"cell": {"a": 4.98, "b": 9.884, "c": 8.285}, "sites": [["K", "2a", 0, 0.1587, 0], ["K", "2b", 0.5, 0.0754, 0.3212], ["Sr", "2a", 0, 0.4545, 0.3492], ["Cd", "2b", 0.5, 0.3208, 0.6917], ["Bi", "2b", 0.5, 0.3866, 0.0641], ["Sb", "2a", 0, 0.1846, 0.5939]], "relaxed_in": "r²SCAN+rVV10", "before_relaxation": {"source": "a calculated one from the Open Quantum Materials Database", "space_group": "Pmc2_1", "cell": {"a": 5.023, "b": 10.044, "c": 8.406}, "sites": [["K", "2a", 0, 0.1603, 0], ["K", "2b", 0.5, 0.0818, 0.325], ["Sr", "2a", 0, 0.4532, 0.3562], ["Cd", "2b", 0.5, 0.3196, 0.6961], ["Bi", "2b", 0.5, 0.3886, 0.0693], ["Sb", "2a", 0, 0.1834, 0.5969]]}}, "values": {"formation_energy_eV_per_atom": -0.731, "energy_above_hull_meV_per_atom": 5, "cohesive_energy_eV_per_atom": 2.47, "band_gap_eV": 0.48, "gap_is_direct": true, "least_direct_gap_eV": 0.48, "density_g_per_cm3": 4.96, "volume_Å3_per_atom": 33.98, "magnetic_order": "none", "formation_energy_with_spin_orbit_eV_per_atom": -0.724, "band_gap_with_spin_orbit_eV": 0.15, "least_direct_gap_with_spin_orbit_eV": 0.15, "dimensions_of_bonding": 3, "is_polar": true, "nearest_neighbours_Å": {"Cd–Sb": 2.94, "Cd–Bi": 3.08, "Sr–Sb": 3.35, "K–Sb": 3.37}, "neighbours": {"K1": "2 Sb at 3.37 and 3.48 Å, 2 Bi at 3.40 Å, 4 K (2 at 3.71 and 2 at 3.74 Å), 2 Cd at 3.91 Å and 2 Sr at 4.02 and 4.11 Å", "K2": "4 Sb (2 at 3.53 and 2 at 4.04 Å), 6 K (2 at 3.71, 2 at 3.74 and 2 at 4.40 Å), 1 Bi at 3.74 Å and 2 Cd at 3.91 and 4.06 Å", "Sr": "1 Sb at 3.35 Å, 4 Bi (2 at 3.44 and 2 at 3.50 Å), 4 Cd (2 at 3.58 and 2 at 4.00 Å) and 2 K at 4.02 and 4.11 Å", "Cd": "2 Sb at 2.94 Å, 2 Bi at 3.08 and 3.15 Å, 4 Sr (2 at 3.58 and 2 at 4.00 Å) and 4 K (3 at 3.91 and 1 at 4.06 Å)", "Bi": "2 Cd at 3.08 and 3.15 Å, 3 K (2 at 3.40 and 1 at 3.74 Å) and 4 Sr (2 at 3.44 and 2 at 3.50 Å)", "Sb": "2 Cd at 2.94 Å (115° apart), 1 Sr at 3.35 Å and 6 K (4 at 3.37 to 3.53 and 2 at 4.04 Å)"}, "lowest_mixture_of_other_formulas": [{"formula": "K2SrCdBi2", "space_group": "Pmc2_1", "share_of_atoms": 0.5, "formation_energy_eV_per_atom": -0.687, "structure_is_from": "Alexandria"}, {"formula": "K2SrCdSb2", "space_group": "Pmc2_1", "share_of_atoms": 0.5, "formation_energy_eV_per_atom": -0.784, "structure_is_from": "the Materials Project"}], "energy_above_that_mixture_meV_per_atom": 5}, "notes_on_the_results": {"notes": ["With a gap as narrow as this crystal's, r²SCAN+rVV10 can put the wrong valley lowest, as it does in Ge.", "The formation energy is relative to bcc K, fcc Sr (ferromagnetic in r²SCAN+rVV10, unlike the real metal; the moments lower that metal by about 8 meV per Sr atom), hcp Cd, rhombohedral Bi and rhombohedral Sb.", "No moments survive from a start with parallel spins.", "The band gap is direct, at Γ."], "on_the_method": {"known_error": "On compounds with a large volume per atom in our tests, it missed measured formation enthalpies by 0.06 eV per atom and volumes by 1.7% on average. Its competing phases and elements may have used any of our builds. Put on one zero, their energies agreed within 0.13 meV per atom in nine of ten, but about one magnetic run in fifty ended in another state."}}, "run_times": {"relaxation_and_ground_state": ["The learned potential PET-MAD, first guess at the structure, which DFT may not use (12 atoms): 8 s on 4 vCPUs (AMD EPYC).", "r²SCAN+rVV10 single point, 4 runs (12 atoms): from 23 s (45 k-points) to 58 s (128 k-points) on 4 vCPUs (Intel Xeon), summing to 2.8 min.", "r²SCAN+rVV10 relaxation (12 atoms, 54 k-points, 5 steps): 15 s on 16 vCPUs (Intel Xeon).", "r²SCAN+rVV10 single point with band energies (12 atoms, 60 k-points, bands at 87 k-points): 29 s on 16 vCPUs (Intel Xeon).", "r²SCAN+rVV10 single point with band energies (12 atoms, 60 k-points, bands at 8 k-points): 38 s on 4 vCPUs (Intel Xeon).", "r²SCAN+rVV10+SOC single point with band energies, 2 runs (12 atoms, 45 k-points): 28 s (bands at 13 k-points) and 30 s (with a search for the band edges over many further k-points) on 16 vCPUs (Intel Xeon).", "Together these used 41 vCPU-minutes."]}}